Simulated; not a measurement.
{"reaction": "[La(SMe)3]2 → 2 La(SMe)3", "what": "Splitting the dimer of tris(methanethiolato)lanthanum, in the gas", "ligands": {"SMe": "methanethiolato"}, "about": "Each species is calculated as one uncharged molecule in vacuum, in its lowest form found, whatever its form in a real solid, liquid or vapour. Molecules are chosen to fill series, and some have never been made.", "series": ["Splitting the dimer of M(SMe)3, in the gas", "Splitting the dimer of LaZ3, in the gas"], "method": {"program": "The DFT code, in Gaussian basis sets, with all electrons and scalar relativity (X2C).", "structures": "Shapes, conformers and spins were searched with the learned potential OrbMol-v2. The lowest few of each spin were then relaxed in PBE0-D3(BJ), which also gave the harmonic vibrations. That used x2c-TZVPPall on C and H, and the energies' basis on other atoms.", "energies": "Single points on those structures, each with a search for lower electronic states, in x2c-TZVPPall (quadruple zeta from K on) with added diffuse functions, and with no counterpoise correction. Open shells are unrestricted, and so is a singlet where that lowers it. Each species has the spin that is lowest in ωB97M-V, which is the main method. ωB97M(2) is a double hybrid.", "CCSD(T)": "On restricted Hartree–Fock orbitals, in x2c-TZVPPall, plus MP2's change on going to x2c-QZVPPall with added diffuse functions. Hf to Hg instead have cc-pwCVTZ-PP and cc-pwCVQZ-PP, with core potentials. The valence is correlated, with any shells just under it, and the rest is frozen. It isn't extrapolated to a complete basis.", "thermal_terms": "An ideal gas at 1 bar, of rigid rotors with PBE0-D3(BJ)'s unscaled harmonic vibrations. The entropy of modes under about 100 cm⁻¹ is damped by Grimme's formula. Only one conformer counts, so entropies and free energies of floppy molecules are rough. All the methods share these terms, and the spin–orbit shift.", "charges_and_bond_orders": "Intrinsic charges and spin populations come from the DFT code's own form of intrinsic atomic orbitals, and bond orders are Wiberg–Mayer indices in similar orbitals.", "spin_orbit_coupling": "Its shift is that of self-consistent two-component PBE0, in a triple-zeta basis with spin–orbit core potentials on heavy atoms. A light degenerate radical has its first-order lowering instead, and a free F, Cl or Br atom has its hydride's shift plus that lowering (an atom's from the DFT code's built-in PBE atom)."}, "check_against_measurements": "This reaction counts as unchecked, as the check had too few cases like it. On 20 measured enthalpies of splitting dimers (halides of Li, Na, K, Al, Ga, In, Sn and Fe, and Al2Me6), ωB97M-V is off by a mean of 5 kJ/mol (3.1%), and passes the marks that were set beforehand.", "check_of_the_search": "Of 139 random reactions that were searched again, with 2.5 times the effort and other random starts, 0 of 263 species and 2 of 32 saddles came out over 4 kJ/mol lower. The largest fall in a barrier was 41 kJ/mol (13%). The reaction enthalpies moved by a mean of 0.1 kJ/mol (0.04%). That leaves out 1 whose repeat hadn't ended.", "products_less_reactants": {"enthalpy_at_298_K_kJ_per_mol": {"ωB97M-V": 277.0, "PBE0-D3(BJ)": 276.4, "r²SCAN-D4": 254.3, "ωB97M(2)": 292.1, "CCSD(T)": 289.4}, "agreement": "The 5 values agree on its sign. They span 38 kJ/mol, or 14% of ωB97M-V's.", "its_parts_kJ_per_mol": {"ωB97M-V electronic energy": 285.4, "spin–orbit shift": -0.1, "PBE0-D3(BJ) zero-point energy": -7.0, "heating to 298 K": -1.3}, "PBE0-D3(BJ)_entropy_at_298_K_J_per_mol_K": 192, "ωB97M-V_Gibbs_energy_at_1_bar_kJ_per_mol": {"298 K": 220, "500 K": 180, "700 K": 142}, "D3(BJ)_dispersion's_part_of_PBE0's_value_kJ_per_mol": 44.4}, "ceilings_on_the_rate": {"method": "A rough ceiling, as no path was searched: the equilibrium constant, times the rate at which the two products would rejoin if every collision of hard spheres 5 Å across did so, and at most kT/h. A barrier to rejoining, a change of spin or the need to line up makes the real rate lower, perhaps by powers of ten. It's the forward rate alone, in the high-pressure limit, so a small molecule at a reactor's pressure can be far slower, and a surface far faster. The rates aren't checked against measurements, and an error of 10 kJ/mol changes one 8-fold at 300 °C. The methods share their entropies, whose error can be tenfold too, and isn't in the spread.", "200 °C": {"log10_of_the_rate_per_s": {"ωB97M-V": -11.3, "PBE0-D3(BJ)": -11.2, "r²SCAN-D4": -8.8, "ωB97M(2)": -12.9, "CCSD(T)": -12.6}, "spread_across_methods_in_powers_of_ten": 4.2, "in_ωB97M-V": {"set_by": "the products' parting", "ΔH_kJ_per_mol": 274, "log10_of_the_prefactor_of_exp(−ΔH/RT)_per_s": 19.0}}, "300 °C": {"log10_of_the_rate_per_s": {"ωB97M-V": -6.0, "PBE0-D3(BJ)": -5.9, "r²SCAN-D4": -3.9, "ωB97M(2)": -7.4, "CCSD(T)": -7.1}, "spread_across_methods_in_powers_of_ten": 3.4, "in_ωB97M-V": {"set_by": "the products' parting", "ΔH_kJ_per_mol": 272, "log10_of_the_prefactor_of_exp(−ΔH/RT)_per_s": 18.8}}, "400 °C": {"log10_of_the_rate_per_s": {"ωB97M-V": -2.3, "PBE0-D3(BJ)": -2.2, "r²SCAN-D4": -0.5, "ωB97M(2)": -3.5, "CCSD(T)": -3.3}, "spread_across_methods_in_powers_of_ten": 2.9, "in_ωB97M-V": {"set_by": "the products' parting", "ΔH_kJ_per_mol": 271, "log10_of_the_prefactor_of_exp(−ΔH/RT)_per_s": 18.7}}}, "species": [{"species": "[La(SMe)3]2", "name": "tris(methanethiolato)lanthanum dimer", "formula": "C6H18La2S6", "spin": "singlet", "starts_relaxed": {"by the learned potential": 88, "by DFT, until clearly higher": 3}, "in_PBE0-D3(BJ)": {"bonds_to_the_centre": [{"ligand": "SMe", "count": 2, "binds": "bridging", "distances_Å": {"La–S": [2.882, 2.912]}, "sum_of_those_bonds'_orders": 1.14, "ligand's_intrinsic_charge_e": -0.27}, {"ligand": "SMe", "count": 2, "distances_Å": {"La–S": 2.68}, "bond_order": 0.96, "relaxed_force_constant_N_per_m": 137, "ligand's_intrinsic_charge_e": -0.3}, {"ligand": "SMe", "count": 2, "binds": "bridging", "distances_Å": {"La–S": [2.903, 2.903]}, "sum_of_those_bonds'_orders": 1.12, "ligand's_intrinsic_charge_e": -0.28}], "angles_degrees": {"S–La–S": [69, 106, 120, 133]}, "distance_between_the_centres_Å": 3.477, "bond_order_between_the_centres": 0.11, "centre's_charge_e": {"intrinsic": 0.86, "Bader": 1.91}, "dipole_moment_D": 0.01, "highest_filled_level_eV": -6.47, "orbital_gap_eV": 4.77, "zero_point_energy_kJ_per_mol": 612.9, "entropy_at_298_K_J_per_mol_K": 766, "strongest_harmonic_infrared_bands_[cm⁻¹,km/mol]": [[219, 81], [243, 151], [306, 244], [2873, 175], [3059, 138]], "atoms_Å": "La 0.000 0.000 0.000; C 1.736 -1.701 -3.277; S 1.286 -0.071 -2.611; H 1.868 -1.618 -4.355; H 0.963 -2.436 -3.058; H 2.679 -2.016 -2.833; C -1.350 -0.444 -5.876; S -2.390 1.010 -5.566; H -0.581 -0.215 -6.611; H -1.956 -1.276 -6.231; H -0.813 -0.827 -4.982; C 1.514 3.258 -1.826; S -0.092 2.603 -1.281; H 2.073 3.598 -0.956; H 1.342 4.107 -2.486; H 2.087 2.495 -2.352; La -1.435 0.758 -3.075; C -3.170 2.461 0.196; S -2.720 0.829 -0.465; H -4.092 2.794 -0.278; H -2.380 3.187 0.010; H -3.342 2.372 1.268; C -2.941 -2.503 -1.242; S -1.337 -1.847 -1.794; H -3.522 -1.734 -0.736; H -3.492 -2.867 -2.108; H -2.766 -3.336 -0.563; C -0.134 1.184 2.806; S 0.936 -0.250 2.498; H -0.666 1.565 1.909; H 0.453 2.023 3.177; H -0.909 0.934 3.529"}}, {"species": "La(SMe)3", "name": "tris(methanethiolato)lanthanum", "formula": "C3H9LaS3", "spin": "singlet", "starts_relaxed": {"by the learned potential": 32, "by DFT, until clearly higher": 1}, "in_PBE0-D3(BJ)": {"bonds_to_the_centre": [{"ligand": "SMe", "count": 3, "distances_Å": {"La–S": 2.664}, "bond_order": 1.05, "relaxed_force_constant_N_per_m": 144, "ligand's_intrinsic_charge_e": -0.3}], "angles_degrees": {"S–La–S": [120]}, "centre's_charge_e": {"intrinsic": 0.91, "Bader": 1.9}, "dipole_moment_D": 0.01, "highest_filled_level_eV": -6.58, "orbital_gap_eV": 4.7, "zero_point_energy_kJ_per_mol": 303.0, "entropy_at_298_K_J_per_mol_K": 479, "strongest_harmonic_infrared_bands_[cm⁻¹,km/mol]": [[152, 17], [319, 221], [1372, 22], [2933, 88], [3099, 70]], "atoms_Å": "La 0.000 0.000 0.000; C -1.858 -0.122 2.565; S -0.042 -0.143 2.660; H -2.246 -0.058 1.533; H -2.267 -1.032 3.000; H -2.250 0.740 3.101; C -1.297 0.162 -2.886; S -2.287 0.097 -1.363; H -0.207 0.143 -2.707; H -1.527 -0.692 -3.520; H -1.509 1.080 -3.432; C 3.151 -0.052 0.322; S 2.328 0.041 -1.296; H 2.450 -0.083 1.175; H 3.786 0.821 0.469; H 3.761 -0.952 0.382"}}], "notes_on_the_results": {"remarks": ["The dimer is bridged by 4 SMe."]}, "run_times": ["search over shapes, conformers and spins, with the learned potential OrbMol-v2, 2 runs (16 to 32 atoms): 80 to 749 s each on 4 vCPUs (AMD EPYC).", "PBE0-D3(BJ) relaxations and vibrations, in the DFT code (32 atoms): 1,177 s on 16 vCPUs (AMD EPYC).", "single points in four functionals, with PBE0's charges and bond orders, in the DFT code (32 atoms): 433 s on 16 vCPUs (AMD EPYC).", "PBE0-D3(BJ) relaxations and vibrations, in the DFT code (16 atoms): 451 s on 8 vCPUs (AMD EPYC).", "single points in four functionals, with PBE0's charges and bond orders, in the DFT code (16 atoms): 174 s on 8 vCPUs (AMD EPYC).", "PBE0 single points without and with spin–orbit coupling, in the DFT code (32 atoms): 48 s on 16 vCPUs (AMD EPYC).", "CCSD(T) in a triple-zeta basis, and MP2 in a quadruple-zeta one, in the DFT code (32 atoms): 180 s on one H200.", "PBE0 single points without and with spin–orbit coupling, in the DFT code (16 atoms): 20 s on 8 vCPUs (AMD EPYC).", "CCSD(T) in a triple-zeta basis, and MP2 in a quadruple-zeta one, in the DFT code (16 atoms): 237 s on 32 vCPUs (AMD EPYC)."]}